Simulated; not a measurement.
{"material": "amorphous In₇₂Ge₂₈ oxide", "family": "amorphous oxide semiconductors", "design": {"base": "In", "second": "Ge", "second_percent": 28, "third": null, "third_percent": 0, "fourth": null, "fourth_percent": 0}, "nominal_atomic_percent": {"Ge": 10.61, "In": 27.27, "O": 62.12}, "method": "One cell of this glass, which learned potentials quenched from the melt and DFT then relaxed. One cell's values scatter about the glass's. Springs kept the hot anions from pairing. So fast a quench leaves more disorder than a real glass has, and the composition may really crystallise or unmix. VASP then calculated the cells in r²SCAN+rVV10 at one k-point, without spin. A cell counts as relaxed if no force is over 0.15 eV/Å. A learned potential proposes how the ions follow a strain or a field, and directions in which it slides are pinned. That can leave one cell's modulus a fifth too high. The moduli are Voigt's averages, an upper bound. Neighbours are counted within 1.32 times the cation's usual distance to its three nearest anions, and their means are over the cations. The mean bond length averages each kind of bond's median. The formation energy is from the elements' crystals and molecules, whose runs had their own cutoff and k-meshes, with no correction. The electrons' responses are plain r²SCAN's. The spectrum is of independent electrons on a finer mesh, with the empty bands raised by HSE06's shift. Tauc's line is fitted where α is 30,000 to 200,000 per cm, and no gap is given where it ends well below the cells' lowest transitions. The index is at 633 nm, from ε∞ in a finite field, with that spectrum's dispersion.", "check_against_measurements": {"summary": "Against measurements on dense films and bulk glasses of oxides and oxynitrides, this method's mean error, and its root-mean-square error in a change, were: density 1% low and 5% (45 cases); Young's modulus 18% low and 21% (29 cases); index 1% high and 3% (34 cases); dielectric constant κ 3% low and 37% (76 cases); Tauc gap 13% low and 23% (31 cases, and 1 with no value). Over amorphous materials of all sorts, they were 1% high and 2% for 50 bond lengths, and 1% high and 13% for 53 coordination numbers. No formation energy or thermal conductivity was compared.", "properties": {"density": {"bar": "met", "least_change_taken_as_resolved": "12%"}, "Young's modulus": {"bar": "missed, with an error in a change of 21% (23% among films), against a bar of 11% and 64% for predicting no change", "least_change_taken_as_resolved": "26%"}, "refractive index": {"bar": "missed, with an error in a change of 4.1% among films, against a bar of 3.5% and 19% for predicting no change", "least_change_taken_as_resolved": "7%"}, "dielectric constant κ": {"bar": "missed, with an error in a change of 37% (45% among films), against a bar of 15% and 90% for predicting no change", "least_change_taken_as_resolved": "57%"}, "mean bond length": {"bar": "missed, with an error in a change of 2.7% among films, against a bar of 2% and 22% for predicting no change", "least_change_taken_as_resolved": "4%"}, "mean coordination number": {"bar": "missed, with an error in a change of 13% (15% among films), against a bar of 10% and 69% for predicting no change", "least_change_taken_as_resolved": "17%"}}}, "atoms_in_the_cell": {"Ge": 10, "In": 28, "O": 62}, "density_g_per_cm3": 6.606, "youngs_modulus_gpa": 109.925, "mean_coordination": 5.526, "mean_bond_length_angstrom": 2.08, "formation_energy_ev_per_atom": -1.816, "bulk_modulus_gpa": 121.023, "shear_modulus_gpa": 40.755, "failures": [], "structure_from_the_learned_potential": {"cubic_cell_side_angstrom": 10.776, "positions_angstrom": {"Ge": [[9.862, 1.358, 7.111], [3.967, 0.496, 9.174], [10.494, 7.717, 8.712], [1.814, 1.202, 3.642], [9.071, 6.038, 3.711], [9.082, 4.078, 1.541], [2.087, 5.161, 8.585], [5.48, 8.65, 7.299], [5.067, 3.514, 8.817], [6.508, 0.853, 3.478]], "In": [[1.124, 7.756, 3.926], [8.663, 7.854, 0.953], [1.485, 10.104, 6.792], [1.654, 4.293, 3.692], [9.48, 2.807, 4.222], [2.546, 2.586, 6.582], [6.419, 5.447, 1.434], [5.283, 9.187, 0.924], [0.565, 5.763, 0.249], [6.411, 6.904, 9.503], [1.775, 9.979, 1.256], [5.167, 3.793, 4.127], [3.023, 3.408, 0.773], [2.829, 8.122, 9.208], [8.597, 8.145, 6.48], [6.893, 5.093, 6.61], [6.323, 7.608, 4.259], [6.363, 1.368, 6.797], [10.275, 5.106, 6.738], [3.454, 6.676, 1.973], [0.903, 1.905, 9.627], [9.392, 9.939, 4.083], [7.69, 10.36, 9.233], [3.885, 9.86, 4.423], [8.417, 3.598, 9.377], [3.562, 6.052, 5.861], [6.262, 1.805, 0.632], [9.574, 0.683, 1.375]], "O": [[9.845, 5.744, 1.983], [0.403, 0.153, 3.087], [9.09, 9.567, 2.031], [10.416, 7.659, 10.568], [5.428, 0.279, 10.152], [5.913, 2.367, 2.776], [6.256, 10.734, 2.0], [7.81, 6.126, 10.766], [7.073, 8.8, 10.563], [1.041, 1.284, 7.539], [6.132, 10.192, 7.68], [9.434, 2.84, 6.236], [2.871, 1.389, 10.23], [4.397, 1.782, 7.896], [8.248, 0.621, 7.416], [7.576, 6.872, 2.699], [0.835, 2.498, 4.539], [1.287, 4.21, 7.179], [8.105, 1.04, 10.71], [2.98, 0.029, 2.78], [2.618, 6.598, 7.525], [7.48, 3.648, 0.748], [5.577, 0.429, 4.894], [2.123, 8.943, 5.223], [6.798, 7.416, 7.336], [8.23, 4.354, 3.25], [5.118, 6.988, 0.648], [6.337, 3.198, 5.775], [8.138, 6.251, 5.265], [1.021, 8.911, 8.535], [3.315, 3.93, 5.128], [2.68, 0.84, 5.251], [9.898, 7.724, 3.988], [2.459, 2.571, 2.591], [4.884, 3.346, 10.612], [5.477, 5.78, 5.1], [4.68, 4.876, 2.382], [1.693, 3.842, 9.941], [1.96, 5.059, 1.704], [10.479, 5.046, 4.545], [8.547, 4.999, 7.848], [7.621, 9.124, 4.968], [0.433, 0.356, 0.184], [8.991, 8.739, 8.5], [3.325, 10.086, 8.036], [4.753, 8.378, 3.002], [2.541, 6.235, 10.09], [0.306, 5.925, 8.841], [2.525, 6.253, 4.065], [3.562, 4.094, 8.035], [9.922, 2.63, 2.164], [9.825, 2.143, 8.771], [3.365, 9.38, 0.051], [4.744, 8.348, 5.753], [1.762, 7.994, 1.968], [6.646, 2.619, 8.689], [5.859, 5.104, 8.507], [10.387, 7.265, 6.875], [9.929, 4.12, 10.754], [4.822, 8.004, 8.771], [10.298, 10.654, 5.987], [8.25, 1.025, 3.798]]}}, "structure_relaxed_by_dft": {"cubic_cell_side_angstrom": 10.743, "positions_angstrom": {"Ge": [[9.833, 1.349, 7.095], [3.937, 0.475, 9.183], [10.458, 7.705, 8.69], [1.813, 1.194, 3.635], [9.033, 6.025, 3.694], [9.07, 4.06, 1.535], [2.086, 5.148, 8.564], [5.439, 8.638, 7.281], [5.053, 3.494, 8.781], [6.489, 0.829, 3.487]], "In": [[1.116, 7.716, 3.899], [8.637, 7.83, 0.95], [1.479, 10.067, 6.769], [1.647, 4.282, 3.692], [9.454, 2.796, 4.218], [2.536, 2.573, 6.564], [6.396, 5.417, 1.412], [5.273, 9.149, 0.921], [0.559, 5.756, 0.256], [6.432, 6.892, 9.452], [1.766, 9.949, 1.231], [5.145, 3.777, 4.103], [3.032, 3.406, 0.787], [2.816, 8.093, 9.18], [8.574, 8.158, 6.454], [6.877, 5.079, 6.585], [6.291, 7.588, 4.235], [6.339, 1.363, 6.784], [10.241, 5.095, 6.711], [3.435, 6.642, 1.934], [0.881, 1.919, 9.611], [9.374, 9.907, 4.059], [7.668, 10.342, 9.214], [3.862, 9.817, 4.404], [8.388, 3.606, 9.348], [3.555, 6.041, 5.849], [6.242, 1.8, 0.647], [9.542, 0.684, 1.367]], "O": [[9.819, 5.729, 1.976], [0.397, 0.154, 3.072], [9.049, 9.54, 2.016], [10.395, 7.656, 10.548], [5.418, 0.277, 10.142], [5.898, 2.346, 2.775], [6.249, 10.678, 2.008], [7.815, 6.093, 10.723], [7.056, 8.769, 10.527], [1.033, 1.279, 7.526], [6.093, 10.176, 7.676], [9.398, 2.844, 6.231], [2.848, 1.383, 10.24], [4.356, 1.784, 7.9], [8.225, 0.592, 7.376], [7.54, 6.842, 2.684], [0.833, 2.485, 4.547], [1.285, 4.197, 7.153], [8.076, 1.048, 10.686], [2.974, 0.017, 2.758], [2.599, 6.601, 7.505], [7.465, 3.629, 0.744], [5.538, 0.426, 4.9], [2.103, 8.905, 5.198], [6.773, 7.409, 7.293], [8.201, 4.332, 3.246], [5.11, 6.956, 0.631], [6.312, 3.185, 5.757], [8.124, 6.238, 5.262], [1.011, 8.912, 8.521], [3.309, 3.917, 5.118], [2.676, 0.822, 5.248], [9.855, 7.714, 3.962], [2.474, 2.562, 2.601], [4.88, 3.336, 10.576], [5.464, 5.755, 5.065], [4.643, 4.826, 2.34], [1.715, 3.829, 9.903], [1.933, 5.034, 1.706], [10.461, 5.048, 4.524], [8.525, 5.017, 7.837], [7.581, 9.113, 4.93], [0.414, 0.339, 0.157], [8.945, 8.714, 8.487], [3.324, 10.047, 7.999], [4.722, 8.344, 2.978], [2.551, 6.219, 10.089], [0.311, 5.917, 8.822], [2.537, 6.237, 4.043], [3.569, 4.123, 7.991], [9.914, 2.617, 2.166], [9.773, 2.132, 8.753], [3.37, 9.389, 0.022], [4.707, 8.311, 5.732], [1.748, 7.963, 1.937], [6.635, 2.592, 8.656], [5.872, 5.082, 8.49], [10.363, 7.263, 6.846], [9.934, 4.083, 10.717], [4.806, 7.964, 8.753], [10.267, 10.607, 5.96], [8.231, 1.022, 3.804]]}}, "run_times": ["melt and quench on the learned potential PET-MAD-S 1.6 (with VASP's single points, to correct its pressure), 6 runs (100 to 103 atoms): 3,178 to 7,047 s each on 16 vCPUs (AMD EPYC, Intel Xeon).", "r²SCAN+rVV10 relaxation in VASP, 6 runs (100 to 103 atoms): 682 to 3,353 s each on 16 vCPUs (AMD EPYC, Intel Xeon).", "r²SCAN response to a field in VASP, 4 runs (103 atoms): 1,285 to 5,790 s each on 16 vCPUs (AMD EPYC, Intel Xeon).", "r²SCAN+rVV10 force constants in VASP, 4 runs (103 atoms): 1,326 to 3,256 s each on 16 vCPUs (AMD EPYC, Intel Xeon).", "r²SCAN+rVV10 elastic constants in VASP, 6 runs (100 to 103 atoms): 2,446 to 5,554 s each on 16 vCPUs (AMD EPYC, Intel Xeon).", "HSE06 levels in VASP, 4 runs (103 atoms): 275 to 516 s each on 16 vCPUs (AMD EPYC).", "r²SCAN optical spectrum in VASP, 4 runs (103 atoms): 1,556 to 3,181 s each on 16 vCPUs (AMD EPYC, Intel Xeon)."]}